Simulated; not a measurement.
{"series": "XPS lines: O in place of N, in a stack of amorphous SiO₂ between TiN(001) electrodes with 1.7 more O per nm², by its depth", "what_changes": "its depth. The atom with the hole differs too, as each member says", "about": "These values are gathered from the members' own records, and the series may have further members that aren't given here. A pair of members is compared in the methods that have both. The methods disagree on it if two put it in opposite orders, each by more than any stated margin, and it's otherwise too close to tell if one is within that margin. Signs are counted likewise. A percentage is null where the mean size is within the margin. Agreement between methods doesn't show that they're right.", "quantities": [{"quantity": "the added atom's O 1s binding energy from the Fermi level, in eV", "methods_and_checks": ["XPS binding energies by ΔSCF in VASP 6.6.1, with plane waves to 420 eV and PAW potentials, in the meta-GGA r²SCAN, the meta-GGA LAK and the GGA PBEsol, each self-consistent. A binding energy is the total energy with one core electron taken from one atom, less the ground state's, with the atoms held. The valence electrons relax about the hole. The hole is spherical and has no spin, and the other core electrons are frozen, so there are no multiplets, spin–orbit splittings, satellites or widths. The structures were relaxed beforehand in our DFT code's r²SCAN. The runs have the one k-point (¼, ¼, 0), 0.2 eV of Gaussian smearing and no spin. The electron goes to the Fermi level, so the cell stays neutral. The hole's periodic images are removed by this study's own model of a Gaussian charge between grounded plates, with the oxide's calculated optical permittivity. The metal's electrons screen the hole, partly on its own atom, whose gain is counted in the bands within about 1 eV of the Fermi level. Holes are made only in the metal and within about 5.5 Å of it, since in so small a cell a further one and its images can pull the oxide's conduction band down to the Fermi level. The defect has the lowest form that a search found near its site, from starts that were built by rule or proposed by learned potentials. It's named as it was built, and its bonds show what it became. Only a few of the added and near atoms have a hole. Most near ones were picked for a bond to an added atom or for the largest change of their potential in our DFT code, so they aren't typical. The Fermi level sets its charge. Its own images are removed by that model too, with the static permittivity and a charge that is fitted to the far atoms' levels. Each binding energy is calculated as a difference from the same line in a gas, and put on an absolute scale by the measured O 1s at 539.9 eV in H₂O (as given in Huang, J. Chem. Theory Comput., 20, 7990, 2024). A shift uses no measured value. Against measurements, this study's HSE06 values (r²SCAN's at metals) were off on average by 0.32 eV (28.4%) in 55 shifts of atoms at interfaces or defects (with the right sign in 50 of the 51 of 0.3 eV or more), 0.33 eV (12.1%) in 16 shifts between layers (with the right sign in 16 of the 16 of 0.3 eV or more) and 0.42 eV (42% of a typical shift of 1 eV) in 38 lines counted from another element's or from a metal's Fermi level. Our marks are 25% with nine right signs in ten for each of the first two groups, and 0.5 eV for the third. By those, the first misses. Without GeO₂'s values, whose miss led us to change Ge's PAW file, the first group was 0.29 eV (26.6%) off, and the first misses. 49 more measured values have no calculated one. A measured peak's assignment to a bonding is itself often inferred, and some were measured on another shell, as Ga's and Ge's 3d. Of the shifts in the first two groups, O's 12 were 0.50 eV (32.1%) off. As a test of the frozen core, HSE06's shifts between gas molecules were set against all-electron ΔSCF in PySCF: O 1s was, on average over 15 shifts, 0.02 eV (1%) off. Each value is one atom's, in one small model, and atoms of one bonding differ by a few tenths of an eV in a glass. The core is frozen but for the hole."], "members": [{"member": "O in place of N (built at N113), in the electrode's outer plane at interface 1: O267, added, with bonds to five Ti", "r²SCAN": 530.72, "LAK": 530.74, "PBEsol": 530.78}, {"member": "O in place of N (built at N61), 4.2 Å into the electrode from the electrode's outer plane at interface 2: O267, added, with bonds to six Ti", "r²SCAN": 531.55, "LAK": 531.54, "PBEsol": 531.6}], "agreement": {"margin": 0.1, "all methods": {"on_each_member's_sign": {"agree": 2, "disagree": 0}, "on_each_pair's_order": {"agree": 1, "disagree": 0}}, "LAK against r²SCAN": {"on_each_member's_sign": {"agree": 2, "disagree": 0}, "on_each_pair's_order": {"agree": 1, "disagree": 0}, "mean_difference": 0.005, "mean_absolute_difference_as_percent_of_the_mean_size": 0.0, "mean_absolute_difference_in_changes_between_members_as_percent_of_their_mean_size": 3.6}, "PBEsol against r²SCAN": {"on_each_member's_sign": {"agree": 2, "disagree": 0}, "on_each_pair's_order": {"agree": 1, "disagree": 0}, "mean_difference": 0.055, "mean_absolute_difference_as_percent_of_the_mean_size": 0.0, "mean_absolute_difference_in_changes_between_members_as_percent_of_their_mean_size": 1.2}}}, {"quantity": "the change that the defect makes in an atom's Ti 2p binding energy, in eV", "methods_and_checks": ["XPS binding energies by ΔSCF in VASP 6.6.1, with plane waves to 420 eV and PAW potentials, in the meta-GGA r²SCAN, the meta-GGA LAK and the GGA PBEsol, each self-consistent. A binding energy is the total energy with one core electron taken from one atom, less the ground state's, with the atoms held. The valence electrons relax about the hole. The hole is spherical and has no spin, and the other core electrons are frozen, so there are no multiplets, spin–orbit splittings, satellites or widths. The structures were relaxed beforehand in our DFT code's r²SCAN. The runs have the one k-point (¼, ¼, 0), 0.2 eV of Gaussian smearing and no spin. The electron goes to the Fermi level, so the cell stays neutral. The hole's periodic images are removed by this study's own model of a Gaussian charge between grounded plates, with the oxide's calculated optical permittivity. The metal's electrons screen the hole, partly on its own atom, whose gain is counted in the bands within about 1 eV of the Fermi level. Holes are made only in the metal and within about 5.5 Å of it, since in so small a cell a further one and its images can pull the oxide's conduction band down to the Fermi level. The defect has the lowest form that a search found near its site, from starts that were built by rule or proposed by learned potentials. It's named as it was built, and its bonds show what it became. Only a few of the added and near atoms have a hole. Most near ones were picked for a bond to an added atom or for the largest change of their potential in our DFT code, so they aren't typical. The Fermi level sets its charge. Its own images are removed by that model too, with the static permittivity and a charge that is fitted to the far atoms' levels. Each binding energy is calculated as a difference from the same line in a gas, and put on an absolute scale by the measured Ti 2p₃/₂ at 465.4 eV in TiCl₄ (as given in Kahk, Faraday Discuss., 236, 364, 2022). A shift uses no measured value. Against measurements, this study's HSE06 values (r²SCAN's at metals) were off on average by 0.32 eV (28.4%) in 55 shifts of atoms at interfaces or defects (with the right sign in 50 of the 51 of 0.3 eV or more), 0.33 eV (12.1%) in 16 shifts between layers (with the right sign in 16 of the 16 of 0.3 eV or more) and 0.42 eV (42% of a typical shift of 1 eV) in 38 lines counted from another element's or from a metal's Fermi level. Our marks are 25% with nine right signs in ten for each of the first two groups, and 0.5 eV for the third. By those, the first misses. Without GeO₂'s values, whose miss led us to change Ge's PAW file, the first group was 0.29 eV (26.6%) off, and the first misses. 49 more measured values have no calculated one. A measured peak's assignment to a bonding is itself often inferred, and some were measured on another shell, as Ga's and Ge's 3d. As a test of the frozen core, HSE06's shifts between gas molecules were set against all-electron ΔSCF in PySCF: Ti 2p was, in one shift, 0.29 eV (7%) too large. Each value is one atom's, in one small model, and atoms of one bonding differ by a few tenths of an eV in a glass. The core is frozen but for the hole."], "members": [{"member": "O in place of N (built at N113), in the electrode's outer plane at interface 1: Ti95, bonded to the added O, with bonds to five N and one O", "r²SCAN": 0.04, "LAK": 0.04, "PBEsol": 0.06}, {"member": "O in place of N (built at N61), 4.2 Å into the electrode from the electrode's outer plane at interface 2: Ti66, bonded to the added O, with bonds to five N and one O", "r²SCAN": 0.03, "LAK": 0.02, "PBEsol": 0.04}], "agreement": {"margin": 0.1, "all methods": {"on_each_member's_sign": {"agree": 0, "disagree": 0, "too_close_to_tell": 2}, "on_each_pair's_order": {"agree": 0, "disagree": 0, "too_close_to_tell": 1}}, "LAK against r²SCAN": {"on_each_member's_sign": {"agree": 0, "disagree": 0, "too_close_to_tell": 2}, "on_each_pair's_order": {"agree": 0, "disagree": 0, "too_close_to_tell": 1}, "mean_difference": -0.005, "mean_absolute_difference_as_percent_of_the_mean_size": null, "mean_absolute_difference_in_changes_between_members_as_percent_of_their_mean_size": null}, "PBEsol against r²SCAN": {"on_each_member's_sign": {"agree": 0, "disagree": 0, "too_close_to_tell": 2}, "on_each_pair's_order": {"agree": 0, "disagree": 0, "too_close_to_tell": 1}, "mean_difference": 0.015, "mean_absolute_difference_as_percent_of_the_mean_size": null, "mean_absolute_difference_in_changes_between_members_as_percent_of_their_mean_size": null}}}]}